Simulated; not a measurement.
{"formula": "Ti2Fe2CoRhAl2", "space_group": "P-4m2", "property": "Bader charges", "method": {"name": "r²SCAN, with Bader's analysis of the density", "program": "our DFT code", "known_error": "In our tests on over 100 crystals, our DFT code's and VASP's mean charges of an element differed by 0.01 e in the median, and by about 0.3 e at most, in perchlorates, where our DFT code's match a calculation with all the electrons."}, "notes": ["Sites are numbered by element in the order of the structure's list, and are given only where an element's atoms differ by 0.05 e or more.", "A Bader charge is not an oxidation state: in a salt it's usually smaller, and in an alloy it also counts how the atoms share the space.", "Our own script averages the atoms' charges, and gives any maximum of the density on a bond between two like atoms of a non-metal or metalloid to those atoms.", "The remaining notes are on the crystal's structure and ground state.", "r²SCAN puts the magnetic metals Cr, Fe and Co too low in energy beside many of their compounds, so one that has been made can seem unstable, most of all where that element is among its competing phases.", "In an intermetallic compound, boride, carbide or silicide of a transition metal, the gap in r²SCAN can be too wide as well as too narrow."], "structure": {"cell": {"a": 4.133, "c": 5.851}, "sites": [["Ti", "2g", 0, 0.5, 0.2433], ["Fe", "1a", 0, 0, 0], ["Fe", "1c", 0.5, 0.5, 0.5], ["Co", "1b", 0.5, 0.5, 0], ["Rh", "1d", 0, 0, 0.5], ["Al", "2g", 0, 0.5, 0.7539]], "relaxed_in": "r²SCAN", "starting_structure": "a calculated one from the Open Quantum Materials Database"}, "values": {"mean_charges_e": {"Ti": 1.41, "Fe": -1.2, "Co": -1.73, "Rh": -2.31, "Al": 1.81}, "charges_of_unlike_sites_e": {"Fe1": -1.32, "Fe2": -1.08}, "mean_basin_volumes_Å3": {"Ti": 8.9, "Fe": 15.8, "Co": 17.4, "Rh": 21.4, "Al": 5.9}}, "ground_state": {"method": "r²SCAN", "program": "our DFT code", "energy_above_hull_meV_per_atom": 8, "magnetic_order": "none"}, "run_times": {"this_property": ["Our DFT code, r²SCAN single point with Bader charges (8 atoms, 392 k-points): 25 s on 4 vCPUs (AMD EPYC)."]}}